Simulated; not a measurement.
{"formula": "Na2LiMoCl6", "space_group": "R3", "property": "refractive index and optical absorption", "method": {"name": "r²SCAN+U by independent particles, moved to HSE06's gap, without excitons, local fields, phonons or spin–orbit coupling", "program": "dft", "known_error": "We have no test on magnets, and in our tests on 54 other crystals with direct gaps over 1.2 eV, it missed the refractive index measured below the gap by 3% on average."}, "notes": ["In a magnet one shift for all transitions is crude, and those within an ion's own shell, which colour many such crystals, are missing.", "The onsets share the error of HSE06's gap. In our one test on a magnet of a 4d or 5d metal HSE06's gap was about 2 eV wider than the measured one, and in 44 magnetic insulators of 3d metals it missed by 0.7 eV on average.", "Coordinates of k are in the reciprocal axes of the conventional cell.", "The remaining notes are on the crystal's structure and ground state.", "The gap in r²SCAN+U may be too narrow, but a U on Mo or W can also open a gap in a crystal that is really a metal.", "r²SCAN+U can choose the wrong magnetic order, or give one to a crystal that really has none."], "caution": "The crystal's structure or ground state is in some doubt; see the notes after the results.", "structure": {"cell": {"a": 6.71, "c": 17.554}, "sites": [["Na", "3a", 0, 0, 0], ["Na", "3a", 0, 0, 0.4906], ["Li", "3a", 0, 0, 0.2076], ["Mo", "3a", 0, 0, 0.6945], ["Cl", "9b", 0.0053, 0.3886, 0.4399], ["Cl", "9b", 0.0563, 0.7041, 0.276]], "relaxed_in": "r²SCAN+U (U = 2.7 eV on Mo)", "starting_structure": "a calculated one from the Alexandria database"}, "values": {"refractive_index_at_long_wavelengths": 1.79, "electronic_permittivity": 3.2, "refractive_index_at_589_nm": 1.83, "birefringence_at_long_wavelengths": 0.002, "birefringence_at_589_nm": 0.003, "abbe_number": 27, "onset_of_direct_absorption_at_1_per_μm_eV": 4.05, "onset_above_band_gap_eV": 0.4, "onset_of_direct_absorption_at_10_per_μm_eV": 5.12, "direct_absorption_at_589_nm_per_μm": 0, "efficiency_of_an_ideal_solar_cell_0.5_μm_thick_by_direct_absorption_percent": 0.0}, "ground_state": {"method": "r²SCAN+U", "program": "dft", "energy_above_hull_meV_per_atom": 19, "magnetic_order": "ferromagnetic", "kind_of_order_is_decided_in_this_method": false}, "notes_on_the_results": {"notes": ["Every transition is moved up by 0.19 eV, which makes the least direct gap 3.81 eV, as in HSE06. The band gap in HSE06 is 3.66 eV, and without a phonon or the flip of a spin nothing is absorbed between the two.", "The transition across r²SCAN+U's least direct gap, at the zone-boundary point k = (0, 0.5, 1), is forbidden or nearly so: its Kane energy 2|p|²/m is under 0.01 eV. The first transition at that point whose mean Kane energy is 1 eV or more lies 1.87 eV higher.", "The polarisations' onsets lie close together: their spread, from where one reaches 1 per μm to where all do, is 0.01 eV.", "Up to 11 eV, the mean ε₂, smoothed by 0.1 eV, has peaks of 0.32 at 4.3 eV, 3.1 at 5.8 eV, 3.3 at 6.5 eV and 1.9 at 7.5 eV.", "The remaining notes are on the crystal's structure and ground state.", "The magnetic order is undecided, since the lowest states are too close to rank with confidence.", "The gap depends on the order: in r²SCAN+U and on the same k-points, another state, with opposed spins and no net moment, has a gap that is 0.10 eV wider."]}, "run_times": {"this_property": ["HSE06 single point with band energies (10 atoms, 3×3×3 k-mesh, bands at 3 k-points, spin-polarised): 45 s on 16 vCPUs (Intel Xeon).", "PBEsol+U single point (10 atoms, 16 k-points, spin-polarised): 6 s on 4 vCPUs (Intel Xeon).", "HSE06 single point (10 atoms, 3×3×3 k-mesh, spin-polarised): 23 s on 16 vCPUs (Intel Xeon).", "r²SCAN+U single point with independent-particle optics (10 atoms, 6×6×6 k-mesh, 88 bands, k·p interpolation between the k-points, spin-polarised): 47 s on 16 vCPUs (Intel Xeon).", "r²SCAN+U single point with independent-particle optics (10 atoms, 6×6×6 k-mesh, 1 k-point for the optics, 28 empty bands, spin-polarised): 16 s on 16 vCPUs (AMD EPYC).", "Together these used 35 vCPU-minutes."]}}